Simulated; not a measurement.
{"formula": "Rh4PdPt4", "space_group": "I4/mmm", "property": "orbital make-up of the electronic states", "method": {"name": "r²SCAN, with Löwdin's projections of the states", "program": "our DFT code", "known_error": "In our tests on 61 crystals, our DFT code and VASP agreed within 0.05 eV on a centre and 1 point on a share nine times in ten, but another choice of orbitals often changes a share by 10 to 60% of itself, and typically moves a centre by 0.1 eV, or by 0.3 for an early metal's d and 0.7 for a metal's p."}, "notes": ["Our DFT code projects the states on free atoms' orbitals, made orthogonal by Löwdin's method, and our own script averages over energy, so counts and shares are approximate.", "A shell's centre is the mean energy of the middle 80% of its filled states, over all its element's atoms, and its marks are the means around their 10% and 90% points. Its count includes its share of the bonds, so a formally empty shell has one too.", "Energies are from the Fermi level, and states are counted down to −12 eV. A shell may have gaps between its marks, so its centre is a mean and needn't be a level. Weight in a distant band can pull a mark far out, and the centre too.", "Densities of states are of both spins, and are converged to about 5%, except beside narrow peaks and in dips. Those at the Fermi level are averaged over about 0.1 eV, so beside a steep edge they take in its tail.", "The rest of the states lies in shells that aren't named, such as most elements' outer s, or in no orbital, as between the atoms. Most metals' empty p shells aren't projected on, so their neighbours' counts and shares take in part of that weight.", "These states are calculated without spin–orbit coupling, which would split Pt 5d.", "The remaining notes are on the crystal's structure and ground state.", "The magnetic orders were compared without spin–orbit coupling, which is strong on Rh, and can change which is lowest.", "r²SCAN can give a metal moments that are too large, or that the real one lacks, and can choose the wrong order."], "structure": {"cell": {"a": 8.254, "c": 3.885}, "sites": [["Rh", "8h", 0.3327, 0.3327, 0], ["Pd", "2a", 0, 0, 0], ["Pt", "8i", 0.3294, 0, 0]], "relaxed_in": "r²SCAN", "starting_structure": "a calculated one from the Alexandria database"}, "values": {"filled_shells": {"Rh 4d": {"electrons_per_atom": 8.1, "centre_eV": -2.77, "lower_mark_eV": -5.5, "upper_mark_eV": -0.5}, "Pd 4d": {"electrons_per_atom": 9.2, "centre_eV": -3.21, "lower_mark_eV": -5.4, "upper_mark_eV": -0.8}, "Pt 5d": {"electrons_per_atom": 8.9, "centre_eV": -3.56, "lower_mark_eV": -6.0, "upper_mark_eV": -0.8}}, "states_at_the_fermi_level_per_eV_per_atom": 1.33, "mean_states_per_eV_per_atom_in_ranges_from_the_fermi_level": {"−1.5 to 0 eV": 1.34, "−0.3 to 0 eV": 1.41, "0 to 0.3 eV": 1.07, "0 to 1.5 eV": 0.78}, "shares_at_the_fermi_level_percent": {"Rh 4d": 53, "Pt 5d": 35, "Pd 4d": 7, "the rest": 5}, "states_at_the_fermi_level_per_eV_per_atom_of_its_element": {"Rh 4d": 1.6, "Pd 4d": 0.86, "Pt 5d": 1.05}}, "ground_state": {"method": "r²SCAN", "program": "our DFT code", "energy_above_hull_meV_per_atom": 25, "magnetic_order": "ferromagnetic"}, "notes_on_the_results": {"notes": ["Within 1.5 eV of the Fermi level the density of states, per eV and atom and averaged over about 0.1 eV, is highest (1.49) at −0.30 eV. Within 1.5 eV of the Fermi level it is lowest (0.25) at +1.45 eV."]}, "run_times": {"this_property": ["Our DFT code, r²SCAN single point with density of states, 2 runs (9 atoms, 19×19×19 k-mesh for the density of states, spin-polarised): 86 s (10×10×10 k-mesh) and 2.7 min (15×15×15 k-mesh) on 16 vCPUs (AMD EPYC)."]}}